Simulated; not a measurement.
{"material": "amorphous SiO₂/largely crystalline HfO₂ with an oxide layer of 75% Lu and 25% Ti", "family": "dipole layers between amorphous silica and largely crystalline hafnia", "design": {"dopant": "Lu", "codopant": "Ti", "share": 25}, "added_cations_1e14_per_cm2": {"Lu": 5.44, "Ti": 1.81}, "method": "Learned potentials made this structure. NEP89 quenched the two films, and PET-MAD relaxed them, and then, with every mass set to 25 u, melted the middle of the stack at 5000 K, held it at 3200 K for 4.5 ps, cooled it to 1400 K in 9 ps and then to 100 K, and relaxed it. r²SCAN at 500 eV (PAW, Γ point, dipole correction) then relaxed it for up to 12 steps, towards 0.12 eV/Å. Atoms tagged 0 stayed where the potentials put them, and those tagged 2 moved as one body. The undoped stacks' and crystalline oxides' values were calculated beforehand in the DFT code, with the same PAW files. A threshold shift is the vacuum step of a blank, which is the same stack with a layer of HfO₂, less this stack's.", "check_against_measurements": "This method missed its check: for six elements, differences between mean shifts were 0.32 V off, where 0.25 was allowed and predicting no change gives 0.44. That supports a large change's direction, and not its size. The other quantities are unchecked. No measured shift was compared for Lu. Measured with Ti alone, in other stacks: about +0.25 V for 1 nm of its oxide (Maeng et al., Applied Physics Letters 96, 082905, 2010).", "limits": "There is no silicon channel, gate metal or fixed charge, and the layer was put at the interface by hand. The potentials have no explicit long-range electrostatics. PET-MAD's energies favour large dipoles more than r²SCAN's do, so it probably exaggerates differences between layers. The slab's free faces can set its gap. The melt's height is fixed by an assumed volume for each oxide, which the added thickness mostly repeats.", "note": "This is one small glass. Its step scatters from glass to glass by 0.6 to 1.2 V, depending on the layer, so only the mean of many is a prediction. A state's shares are as the DFT code divides it among the atoms, and another division would give other shares.", "zero_of_the_shifts": "The blank only adds HfO₂ to HfO₂, which should shift nothing, yet its vacuum step lies 0.26 ± 0.05 V from that of the stack with no layer, for an unknown cause. So the zero of these shifts is unsure by about that much, and those from the blank were mostly more negative than the measured ones. This layer's mean shift is negative from the blank and positive from the stack with no layer, so the calculation doesn't show which way it moves a threshold.", "threshold_shift_of_all_cells_V": {"mean": -0.221, "standard_error": 0.071, "cells": 128, "mean_from_the_stack_with_no_layer": 0.044}, "r2SCAN": {"vacuum_step_hafnia_less_silica_eV": -2.287, "slab_gap_eV": 2.899, "highest_filled_state_shares": {"O": 0.91, "Si": 0.03, "Hf": 0.0, "Lu": 0.05, "Ti": 0.0}, "lowest_empty_state_shares": {"O": 0.23, "Si": 0.0, "Hf": 0.08, "Lu": 0.0, "Ti": 0.69}, "threshold_shift_V": 0.679, "largest_force_left_eV_per_angstrom": 0.128, "dopants": {"Lu": {"effective_coordination_number": 4.84, "oxygen_bond_angstrom": 2.176, "share_of_its_oxygens_on_Si": 0.54, "share_of_its_oxygens_on_Hf": 0.64}, "Ti": {"effective_coordination_number": 4.53, "oxygen_bond_angstrom": 1.898, "share_of_its_oxygens_on_Si": 0.3, "share_of_its_oxygens_on_Hf": 0.7}}, "Si_O_Si_bridges": 39, "oxygens_on_one_Si": 18, "O_O_bonds": 0}, "structure_from_the_learned_potentials": {"cell_angstrom": [10.5, 10.5, 29.0], "elements": "O O O Si O Si O Si O O O Si Si O Si O Si O O Si O O O Si Si O O O Si Si O Si O Si O Si O Si O Si O O Si O Si O O O O Si O O O O O O O O O O Si O Si O Si O O O O O Si O Hf Hf O Hf O O O O O O Hf O Hf Hf O Hf O Hf O O O O O Hf Hf Hf O O Hf O Hf O O O O Hf Hf O O O Hf O O O Hf O O Hf O O O Hf O O O O O O Hf O Hf O O O Hf O O Hf O O Hf O O O O Lu O O O O Ti O O O Lu Lu O Lu O Lu Ti O Lu", "tags": "111010011010001111101001000000111001010101100100101101010011110010001110222112122122121111221112111212121121212122121122212221212111212212121221111111111111111111111", "positions_angstrom": [[2.575, 6.027, 10.053], [6.99, 1.921, 13.706], [4.741, 0.316, 9.872], [3.048, 6.274, 8.516], [5.689, 5.739, 9.867], [3.704, 4.766, 6.05], [3.866, 1.414, 7.561], [7.449, 0.471, 13.078], [9.772, 2.506, 15.352], [5.513, 8.206, 5.436], [3.29, 4.617, 12.094], [8.765, 9.824, 6.368], [5.03, 0.634, 8.378], [2.208, 0.648, 5.612], [0.244, 3.581, 14.544], [1.922, 1.033, 15.596], [5.638, 7.165, 9.117], [8.177, 7.796, 12.171], [8.372, 1.575, 9.918], [8.962, 6.721, 6.56], [2.817, 7.432, 12.421], [8.94, 5.704, 7.839], [10.147, 10.12, 5.524], [2.337, 5.961, 11.664], [7.987, 1.631, 8.355], [7.657, 6.452, 5.589], [0.04, 3.918, 8.996], [5.44, 9.821, 7.486], [5.764, 9.775, 5.879], [8.961, 4.293, 8.636], [3.357, 1.802, 11.989], [6.714, 8.326, 11.876], [1.08, 1.505, 8.738], [3.611, 1.467, 5.96], [2.461, 5.691, 5.447], [5.609, 6.899, 14.389], [8.666, 0.412, 7.558], [9.523, 0.962, 10.848], [1.766, 6.825, 7.694], [1.039, 10.412, 9.125], [6.324, 6.992, 7.633], [7.839, 4.329, 9.863], [3.571, 3.251, 11.162], [6.371, 1.542, 8.428], [6.106, 6.777, 6.028], [10.169, 10.212, 10.039], [8.414, 3.063, 7.706], [5.112, 5.533, 5.624], [2.623, 9.972, 13.319], [1.471, 6.856, 6.085], [6.159, 8.191, 10.315], [2.163, 9.828, 10.079], [4.819, 0.511, 5.284], [0.132, 2.147, 11.03], [8.879, 8.308, 6.964], [5.082, 3.346, 10.532], [3.632, 4.993, 7.671], [3.628, 3.132, 5.638], [0.596, 8.198, 13.752], [6.57, 4.564, 12.197], [2.16, 8.391, 13.651], [5.634, 7.67, 12.946], [1.202, 9.896, 6.03], [1.726, 8.403, 5.551], [6.352, 4.456, 10.62], [1.096, 9.805, 7.635], [4.09, 7.516, 8.714], [7.354, 10.024, 5.552], [6.461, 9.974, 12.228], [2.39, 3.289, 10.061], [0.915, 2.762, 9.728], [10.402, 6.494, 5.818], [4.214, 9.36, 23.282], [9.471, 9.355, 23.294], [5.361, 0.607, 23.716], [2.582, 9.404, 19.524], [9.505, 4.264, 19.683], [0.434, 2.355, 21.898], [8.978, 7.155, 15.451], [5.686, 5.859, 21.897], [5.357, 4.109, 23.711], [4.475, 9.428, 18.921], [4.21, 5.856, 23.282], [8.217, 2.355, 21.711], [3.916, 8.711, 16.68], [1.552, 0.607, 22.18], [6.988, 3.938, 19.919], [0.456, 0.581, 17.494], [1.446, 4.268, 15.339], [8.147, 5.914, 19.504], [0.437, 9.356, 21.899], [8.212, 5.858, 21.711], [2.053, 0.744, 20.052], [3.645, 7.003, 17.742], [7.723, 10.342, 14.574], [1.546, 7.605, 22.176], [5.901, 0.288, 18.421], [3.039, 2.61, 19.621], [7.083, 7.56, 20.13], [2.92, 0.611, 23.655], [3.533, 1.891, 16.478], [0.114, 7.601, 23.709], [2.83, 5.865, 19.379], [5.356, 7.607, 23.713], [4.595, 1.899, 18.514], [9.312, 0.143, 16.501], [8.175, 0.607, 23.673], [8.356, 5.315, 15.862], [4.211, 2.356, 23.284], [1.897, 7.602, 20.045], [2.96, 5.853, 21.693], [9.406, 7.341, 19.055], [1.548, 4.105, 22.177], [2.965, 9.368, 21.694], [7.073, 3.561, 15.76], [5.692, 9.36, 21.903], [8.052, 1.723, 15.661], [4.205, 3.826, 16.578], [2.917, 4.108, 23.65], [9.468, 2.352, 23.294], [0.432, 5.854, 21.894], [7.32, 9.384, 17.98], [8.171, 7.607, 23.667], [6.802, 4.107, 22.193], [0.114, 4.104, 23.712], [8.856, 0.588, 12.276], [2.964, 2.354, 21.693], [3.912, 2.265, 14.504], [2.918, 7.609, 23.645], [7.176, 0.646, 20.044], [8.564, 9.033, 19.579], [7.241, 1.936, 17.766], [9.466, 5.853, 23.293], [7.25, 5.584, 17.698], [8.171, 4.106, 23.667], [8.22, 9.364, 21.712], [8.338, 2.447, 19.582], [0.118, 0.604, 23.714], [4.198, 4.377, 19.366], [6.806, 0.608, 22.197], [1.032, 2.58, 13.493], [5.691, 2.357, 21.903], [6.801, 7.608, 22.194], [1.67, 5.288, 17.907], [2.164, 9.691, 17.563], [9.619, 4.747, 14.206], [1.686, 4.095, 20.06], [5.749, 3.905, 13.981], [2.858, 8.014, 15.133], [4.43, 5.789, 14.526], [9.764, 4.608, 17.124], [4.816, 0.169, 16.577], [0.321, 3.966, 18.355], [6.868, 5.88, 14.539], [10.232, 10.024, 19.034], [1.964, 2.369, 17.881], [3.68, 10.064, 11.34], [9.755, 6.746, 13.142], [0.804, 5.803, 12.068], [5.858, 3.898, 17.929], [10.002, 2.154, 18.439], [2.902, 5.502, 16.026], [2.419, 1.451, 13.766], [5.668, 8.031, 15.624], [7.985, 8.85, 16.004]]}, "structure_after_r2SCAN": {"cell_angstrom": [10.5, 10.5, 29.0], "elements": "O O O Si O Si O Si O O O Si Si O Si O Si O O Si O O O Si Si O O O Si Si O Si O Si O Si O Si O Si O O Si O Si O O O O Si O O O O O O O O O O Si O Si O Si O O O O O Si O Hf Hf O Hf O O O O O O Hf O Hf Hf O Hf O Hf O O O O O Hf Hf Hf O O Hf O Hf O O O O Hf Hf O O O Hf O O O Hf O O Hf O O O Hf O O O O O O Hf O Hf O O O Hf O O Hf O O Hf O O O O Lu O O O O Ti O O O Lu Lu O Lu O Lu Ti O Lu", "tags": "111010011010001111101001000000111001010101100100101101010011110010001110222112122122121111221112111212121121212122121122212221212111212212121221111111111111111111111", "positions_angstrom": [[2.6, 6.014, 10.02], [7.261, 1.769, 13.676], [4.675, 0.237, 9.852], [3.048, 6.274, 8.516], [5.735, 5.771, 9.914], [3.704, 4.766, 6.05], [3.866, 1.414, 7.561], [7.675, 0.338, 13.007], [10.23, 2.388, 15.347], [5.513, 8.206, 5.436], [3.525, 4.597, 11.981], [8.765, 9.824, 6.368], [5.03, 0.634, 8.378], [2.208, 0.648, 5.612], [0.643, 3.384, 14.38], [2.371, 0.788, 15.378], [5.664, 7.134, 9.089], [8.435, 7.716, 11.94], [8.393, 1.576, 9.921], [8.962, 6.721, 6.56], [3.104, 7.332, 12.255], [8.94, 5.704, 7.839], [10.147, 10.12, 5.524], [2.533, 5.866, 11.623], [7.987, 1.631, 8.355], [7.657, 6.452, 5.589], [0.04, 3.918, 8.996], [5.44, 9.821, 7.486], [5.764, 9.775, 5.879], [8.961, 4.293, 8.636], [3.534, 1.903, 11.837], [6.961, 8.254, 11.745], [1.225, 1.482, 8.781], [3.611, 1.467, 5.96], [2.461, 5.691, 5.447], [6.078, 6.7, 14.199], [8.666, 0.412, 7.558], [9.607, 0.993, 10.795], [1.766, 6.825, 7.694], [1.096, 10.381, 9.117], [6.324, 6.992, 7.633], [7.869, 4.346, 9.851], [3.694, 3.278, 10.984], [6.371, 1.542, 8.428], [6.106, 6.777, 6.028], [10.218, 10.24, 9.99], [8.414, 3.063, 7.706], [5.112, 5.533, 5.624], [3.036, 9.81, 12.957], [1.471, 6.856, 6.085], [6.164, 8.218, 10.253], [2.15, 9.58, 9.99], [4.819, 0.511, 5.284], [0.182, 2.194, 10.991], [8.879, 8.308, 6.964], [5.131, 3.348, 10.226], [3.632, 4.993, 7.671], [3.628, 3.132, 5.638], [0.923, 8.171, 13.586], [6.553, 4.333, 12.114], [2.492, 8.321, 13.484], [5.946, 7.492, 12.782], [1.202, 9.896, 6.03], [1.726, 8.403, 5.551], [6.375, 4.401, 10.54], [1.096, 9.805, 7.635], [4.09, 7.516, 8.714], [7.354, 10.024, 5.552], [6.72, 9.862, 12.135], [2.428, 3.378, 9.99], [0.972, 2.785, 9.692], [10.402, 6.494, 5.818], [4.901, 9.112, 22.993], [10.158, 9.107, 23.005], [6.048, 0.359, 23.427], [3.065, 9.184, 19.221], [10.163, 3.953, 19.597], [1.122, 2.107, 21.609], [9.464, 6.955, 15.245], [6.374, 5.611, 21.608], [6.044, 3.862, 23.422], [4.981, 9.184, 18.647], [4.897, 5.609, 22.992], [8.904, 2.107, 21.422], [4.43, 8.494, 16.421], [2.239, 0.359, 21.891], [7.63, 3.676, 19.603], [1.009, 0.414, 17.091], [1.843, 4.085, 15.165], [8.863, 5.64, 19.129], [1.125, 9.109, 21.61], [8.899, 5.611, 21.422], [2.656, 0.523, 19.798], [4.155, 6.761, 17.458], [8.017, 10.165, 14.456], [2.234, 7.358, 21.887], [6.435, 0.013, 18.183], [3.634, 2.366, 19.329], [7.793, 7.276, 19.845], [3.608, 0.364, 23.366], [4.034, 1.59, 16.189], [0.801, 7.354, 23.42], [3.421, 5.64, 19.106], [6.044, 7.36, 23.424], [5.196, 1.663, 18.271], [9.822, -0.082, 16.195], [8.862, 0.36, 23.384], [8.812, 5.116, 15.691], [4.899, 2.109, 22.995], [2.494, 7.357, 19.781], [3.647, 5.606, 21.404], [10.078, 7.132, 18.745], [2.235, 3.857, 21.888], [3.653, 9.12, 21.405], [7.554, 3.4, 15.642], [6.379, 9.112, 21.614], [8.505, 1.521, 15.508], [4.743, 3.556, 16.248], [3.604, 3.86, 23.361], [10.156, 2.105, 23.005], [1.119, 5.606, 21.605], [7.878, 9.137, 17.764], [8.859, 7.36, 23.378], [7.489, 3.86, 21.904], [0.801, 3.856, 23.423], [9.078, 0.542, 12.247], [3.652, 2.107, 21.404], [4.347, 1.992, 14.248], [3.605, 7.361, 23.356], [7.779, 0.398, 19.774], [9.202, 8.788, 19.292], [7.795, 1.653, 17.506], [10.153, 5.605, 23.004], [7.66, 5.456, 17.477], [8.858, 3.858, 23.378], [8.908, 9.117, 21.422], [8.931, 2.17, 19.31], [0.805, 0.356, 23.425], [4.768, 4.151, 19.05], [7.494, 0.36, 21.908], [1.347, 2.341, 13.343], [6.378, 2.109, 21.614], [7.489, 7.36, 21.905], [2.19, 5.066, 17.686], [2.713, 9.504, 17.276], [9.997, 4.527, 14.058], [2.297, 3.856, 19.786], [6.034, 3.643, 13.979], [3.28, 7.938, 14.893], [4.878, 5.634, 14.387], [10.114, 4.674, 17.223], [5.36, -0.068, 16.336], [0.854, 3.769, 18.171], [7.366, 5.726, 14.322], [10.846, 9.827, 18.706], [2.543, 2.139, 17.626], [3.877, 9.225, 10.892], [10.004, 6.687, 13.062], [1.05, 5.671, 12.122], [6.416, 3.658, 17.664], [10.552, 1.98, 18.096], [3.372, 5.242, 15.836], [2.828, 1.271, 13.403], [6.17, 7.84, 15.414], [8.476, 8.656, 15.797]]}, "run_times": ["melt and quench of 2 cells with the learned potential PET-MAD, 64 runs (165 atoms): 2,186 to 5,502 s each on 4 vCPUs (AMD EPYC, Intel Xeon).", "r²SCAN relaxation, 128 runs (165 atoms): 105 to 862 s each on 16 vCPUs (AMD EPYC, Intel Xeon).", "HSE06 single point, 4 runs (165 atoms): 472 to 562 s each on 16 vCPUs (AMD EPYC)."]}